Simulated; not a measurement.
{"formula": "MgGa2Te4", "space_group": "I-4", "property": "band gap under pressure", "method": {"name": "r²SCAN+rVV10, from cells of slightly less and more volume with the shape and atoms relaxed, at 0 K", "program": "dft", "known_error": "In our tests of r²SCAN on nine mostly stiff crystals without moments, the gap's dE/d ln V was on average 1.0 eV from the measured one and its dE/dP 7 meV per GPa, though a soft crystal's error per GPa can be many times that."}, "notes": ["The slopes leave out spin–orbit coupling, which can change them.", "The remaining notes are on the crystal's structure and ground state.", "The gap in r²SCAN+rVV10 is typically 20 to 30% too narrow, by our tests.", "With spin–orbit coupling a gap in r²SCAN+rVV10 is usually too narrow, so it needn't be nearer the real one than the gap without."], "caution": "Some of these results are doubtful; see the notes after them.", "values": {"gap_slope_with_pressure_meV_per_GPa": -89.3, "gap_slope_with_log_volume_eV": 2.83, "least_direct_gap_slope_with_log_volume_eV": null, "hydrostatic_bulk_modulus_GPa": 31.7}, "structure": {"cell": {"a": 6.17, "c": 11.737}, "sites": [["Mg", "2a", 0, 0, 0], ["Ga", "2b", 0, 0, 0.5], ["Ga", "2c", 0, 0.5, 0.25], ["Te", "8g", 0.2274, 0.2487, 0.6369]], "relaxed_in": "r²SCAN+rVV10", "starting_structure": "a calculated one, made by putting other elements into a structure from the Materials Project or the Crystallography Open Database and relaxing it with the learned potential PET-OMat"}, "ground_state": {"method": "r²SCAN+rVV10", "program": "dft", "energy_above_hull_meV_per_atom": 0, "band_gap_eV": 1.75, "band_gap_with_spin_orbit_eV": 1.49, "magnetic_order": "none"}, "notes_on_the_results": {"notes": ["With 2% less and more volume (steps of 0.02 in ln V), and the shape and atoms relaxed, the pressure changes by +0.66 and −0.61 GPa, which is a bulk modulus of 31.7 GPa. Each 1% of volume changes a by 0.40% and c by 0.20%.", "The r²SCAN+rVV10 gap changes by −59 meV when squeezed and by +54 meV when stretched, so dE/d ln V is 2.83 eV and dE/dP is −89.3 meV per GPa.", "The least direct gap changes by +37 meV when squeezed and by −56 meV when stretched. Those make no single slope. The squeezed side alone gives a dE/d ln V of −1.86 eV and the stretched side −2.78, and neither counts as a result."]}, "run_times": {"this_property": ["r²SCAN+rVV10 relaxation in a fixed cell, 5 runs (7 atoms, 200 k-points): from 7 s (1 step) to 18 s (3 steps) on 16 vCPUs (AMD EPYC), summing to 64 s.", "r²SCAN+rVV10 single point with band energies, 3 runs (7 atoms): from 11 s (4×4×4 k-mesh, bands at 44 k-points) to 19 s (4×4×4 k-mesh, bands at 37 k-points) on 4 vCPUs (AMD EPYC), summing to 41 s.", "Together these used 20 vCPU-minutes."]}}